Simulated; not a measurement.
{"formula": "CaBiO(PO4)", "space_group": "P-1", "property": "refractive index and optical absorption", "method": {"name": "r²SCAN with spin–orbit coupling, by independent particles, with the shift that would give HSE06's gap without the coupling, and without excitons, local fields or phonons", "program": "dft", "known_error": "In our tests it missed 15 measured gaps of compounds of Tl, Pb or Bi by 0.4 eV on average, mostly too low, and eight refractive indices were 4% too high."}, "notes": ["Each transition is smeared by 0.1 eV, which limits how well an onset is placed.", "The remaining notes are on the crystal's structure and ground state.", "With spin–orbit coupling a gap in r²SCAN is usually too narrow, so it needn't be nearer the real one than the gap without."], "values": {"refractive_index_at_long_wavelengths": 1.89, "electronic_permittivity": 3.58, "refractive_index_at_589_nm": 1.93, "refractive_index_at_589_nm_by_polarisation": {"at 31° from c": 1.91, "at 46° from a": 1.93, "at 46° from b": 1.96}, "birefringence_at_long_wavelengths": 0.048, "birefringence_at_589_nm": 0.054, "abbe_number": 30, "onset_of_direct_absorption_at_1_per_μm_eV": 4.55, "onset_above_band_gap_eV": 0.1, "onset_of_direct_absorption_at_10_per_μm_eV": 4.99, "direct_absorption_at_589_nm_per_μm": 0, "efficiency_of_an_ideal_solar_cell_0.5_μm_thick_by_direct_absorption_percent": 0.0}, "structure": {"cell": {"a": 5.569, "b": 6.676, "c": 6.923, "alpha": 106.25, "beta": 108.14, "gamma": 101.09}, "sites": [["Ca", "2i", 0.1677, 0.1047, 0.3208], ["Bi", "2i", 0.3918, 0.7286, 0.9488], ["P", "2i", 0.2009, 0.6671, 0.3808], ["O", "2i", 0.0202, 0.2307, 0.6075], ["O", "2i", 0.0869, 0.4234, 0.2302], ["O", "2i", 0.2484, 0.9991, 0.9628], ["O", "2i", 0.3775, 0.8036, 0.2984], ["O", "2i", 0.39, 0.6886, 0.6078]], "relaxed_in": "r²SCAN", "starting_structure": "a guess, made by putting other elements into another crystal's structure, and relaxing or resizing it with learned potentials"}, "ground_state": {"method": "r²SCAN", "program": "dft", "energy_above_hull_meV_per_atom": 0, "magnetic_order": "none"}, "notes_on_the_results": {"notes": ["Every transition is moved up by 0.71 eV, which without the coupling would make the least direct gap 4.95 eV, as in HSE06. The coupling narrows r²SCAN's least direct gap by 0.40 eV, to 3.84 eV, which the shift makes 4.55 eV. It narrows r²SCAN's band gap by 0.34 eV, and the same change turns the 4.79 eV in HSE06 into 4.45 eV.", "Some polarisation reaches 1 per μm at 4.55 eV, and at 4.69 eV all of them do, a spread of 0.14 eV. The first polarisation lies at 30° from a and the last nearly perpendicular to the ac plane, 90° apart.", "Up to 12 eV, the mean ε₂, smoothed, has peaks of 2.8 at 5.4 eV, 3.4 at 7.0 eV, 3.6 at 7.7 eV and 3.1 at 9.7 eV.", "Without the coupling, by the same functional and shift, absorption would reach 1 per μm at 4.95 eV, which is 0.16 eV above its band gap of 4.79 eV; the spread between polarisations would be 0.46 eV; the index at 589 nm would be 1.91; the Abbe number would be 33.9; a film's efficiency would be 0.0%.", "The remaining notes are on the crystal's structure and ground state.", "Without spin–orbit coupling, a wide gap in r²SCAN of an oxide of Bi is typically within about 10% of the measured edge of absorption."]}, "run_times": {"this_property": ["r²SCAN single point (16 atoms, 48 k-points): 12 s on 4 vCPUs (AMD EPYC).", "HSE06 single point with band energies (16 atoms, 36 k-points, bands at 8 k-points): 21 s on 16 vCPUs (AMD EPYC).", "r²SCAN+SOC single point with band energies (16 atoms, 48 k-points, with a search for the band edges over many further k-points): 20 s on 16 vCPUs (AMD EPYC).", "r²SCAN+SOC single point with independent-particle optics (16 atoms, 120 k-points, 960-point k-mesh for the optics, 118 empty bands): 19 min on 32 vCPUs (AMD EPYC).", "r²SCAN single point with independent-particle optics (16 atoms, 120 k-points, 960-point k-mesh for the optics, 59 empty bands): 1.8 min on 16 vCPUs (AMD EPYC).", "r²SCAN single point with independent-particle optics (16 atoms, 80 k-points, 59 empty bands): 8.7 min on 4 vCPUs (AMD EPYC).", "Together these used 12 vCPU-hours."]}}